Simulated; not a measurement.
{"formula": "Ca3Ir4Sn4", "space_group": "I-43m", "property": "orbital make-up of the electronic states", "method": {"name": "r²SCAN, with Löwdin's projections of the states", "program": "our DFT code", "known_error": "In our tests on 61 crystals, our DFT code and VASP agreed within 0.05 eV on a centre and 1 point on a share nine times in ten, but another choice of orbitals often changes a share by 10 to 60% of itself, and typically moves a centre by 0.1 eV, or by 0.3 for an early metal's d and 0.7 for a metal's p."}, "notes": ["Our DFT code projects the states on free atoms' orbitals, made orthogonal by Löwdin's method, and our own script averages over energy, so counts and shares are approximate.", "A shell's centre is the mean energy of the middle 80% of its filled states, over all its element's atoms, and its marks are the means around their 10% and 90% points. Its count includes its share of the bonds, so a formally empty shell has one too.", "Energies are from the Fermi level, and states are counted down to −12 eV, or −17 for Sn 5s and Sn 5p. A shell may have gaps between its marks, so its centre is a mean and needn't be a level. Weight in a distant band can pull a mark far out, and the centre too.", "Densities of states are of both spins, and are converged to about 5%, except beside narrow peaks and in dips. Those at the Fermi level are averaged over about 0.1 eV, so beside a steep edge they take in its tail.", "The rest of the states lies in shells that aren't named, such as most elements' outer s, or in no orbital, as between the atoms. Most metals' empty p shells aren't projected on, so their neighbours' counts and shares take in part of that weight.", "The empty d shell of Ca is projected on for the shares, and not for the counts.", "The d shell of Ca is wide enough to take in part of the neighbours' states, so its weight at the Fermi level can be too high.", "These states are calculated without spin–orbit coupling, which would split Ir 5d and Sn 5p."], "values": {"filled_shells": {"Ir 5d": {"electrons_per_atom": 8.3, "centre_eV": -2.73, "lower_mark_eV": -5.0, "upper_mark_eV": -1.0}, "Sn 5s": {"electrons_per_atom": 1.5, "centre_eV": -7.94, "lower_mark_eV": -9.4, "upper_mark_eV": -3.3}, "Sn 5p": {"electrons_per_atom": 3.1, "centre_eV": -3.14, "lower_mark_eV": -5.4, "upper_mark_eV": -0.7}}, "states_at_the_fermi_level_per_eV_per_atom": 0.67, "mean_states_per_eV_per_atom_in_ranges_from_the_fermi_level": {"−1.5 to 0 eV": 0.56, "−0.3 to 0 eV": 0.57, "0 to 0.3 eV": 0.36, "0 to 1.5 eV": 0.4}, "shares_at_the_fermi_level_percent": {"Ir 5d": 38, "Sn 5p": 27, "Ca 3d": 17, "Sn 5s": 4, "the rest": 14}, "states_at_the_fermi_level_per_eV_per_atom_of_its_element": {"Ca 3d": 0.43, "Ir 5d": 0.7, "Sn 5s": 0.069, "Sn 5p": 0.5}}, "structure": {"cell": {"a": 8.005}, "sites": [["Ca", "6b", 0, 0.5, 0.5], ["Ir", "8c", 0.126, 0.126, 0.126], ["Sn", "8c", 0.3075, 0.3075, 0.3075]], "relaxed_in": "r²SCAN", "starting_structure": "a calculated one from the Alexandria database"}, "ground_state": {"method": "r²SCAN", "program": "our DFT code", "energy_above_hull_meV_per_atom": 47, "magnetic_order": "none"}, "notes_on_the_results": {"notes": ["Within 1.5 eV of the Fermi level the density of states, per eV and atom and averaged over about 0.1 eV, is highest (1.48) at +1.25 eV. It stays above half of that from +1.12 to +1.38 eV. Unaveraged, it is under 0.002, as in a gap or a very light band, from about +0.74 to +1.09 eV."]}, "run_times": {"this_property": ["Our DFT code, r²SCAN single point with density of states, 2 runs (11 atoms, 7×7×7 k-mesh, 12×12×12 k-mesh for the density of states): 23 to 26 s each on 16 vCPUs (AMD EPYC).", "Of these, the runs added for the analysis of the shells (methods run: r²SCAN) used 6.1 vCPU-minutes.", "Of these, the runs added for the analysis of the Fermi level (methods run: r²SCAN) used 6.9 vCPU-minutes.", "A calculation may also rest on runs that weren't added for it."]}}